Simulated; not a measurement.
{"formula": "CuI", "space_group": "F-43m", "property": "relaxed structure and ground state", "method": {"name": "PBEsol", "program": "VASP 6.6.1", "in_general": "The crystal is relaxed with density functional theory in VASP, a plane-wave PAW code, using PBEsol, a GGA functional, with spin. DFT starts from a learned potential's guess (PET-MAD or PET-OMat) where that lies near the starting structure, and from the starting structure too where the guess goes far. A few collinear magnetic orders are tried wherever a moment survives, and the relaxation keeps the starting symmetry unless such an order lowers it. All this is at 0 K, for perfectly ordered crystals, without zero-point energy, spin–orbit coupling, a Hubbard U or long-range dispersion forces. VASP gives the energies, forces and stresses, and our own optimiser moves the atoms and the cell, with the stress corrected for the finite cutoff.", "caveats": ["Spin–orbit coupling, which is left out, may narrow this gap. In our tests on 207 iodides, pooled over methods from PBE and r²SCAN to hybrids and G₀W₀, it took 0.2 eV off the gap in the median, and up to 0.5."]}, "structure": {"cell": {"a": 5.944}, "sites": [["Cu", "4a", 0, 0, 0], ["I", "4c", 0.25, 0.25, 0.25]], "relaxed_in": "PBEsol", "starting_structure": "a measured one from the Crystallography Open Database", "before_relaxation": {"space_group": "F-43m", "cell": {"a": 6.054}, "sites": [["Cu", "4a", 0, 0, 0], ["I", "4c", 0.25, 0.25, 0.25]]}}, "values": {"volume_Å3_per_atom": 26.25, "density_g_per_cm3": 6.02, "formation_energy_eV_per_atom": -0.118, "band_gap_eV": 1.17, "least_direct_gap_eV": 1.17, "magnetic_order": "none"}, "measured": ["Measured at an unlisted temperature: a = 6.054 Å (Hull and Keen, Physical Review B, 1994; COD 9013920). The relaxed volume is 5.3% smaller."], "notes_on_the_results": {"notes": ["Relaxed CuI: space group F-43m, 2 atoms in the primitive cell, 26.25 Å³ per atom, 6.02 g/cm³", "Neighbours: Cu has 4 I at 2.57 Å [CuI₄ tetrahedron]. I has 4 Cu at 2.57 Å.", "Formation energy: −0.118 eV per atom, from fcc Cu (space group Fm-3m) and solid I₂ (space group Cmce).", "Magnetism: no moments. No lower state came from starting with parallel or opposed spins.", "Band gap (PBEsol): 1.17 eV, direct, at Γ. Spin–orbit coupling, which is left out, may narrow this gap. In our tests on 207 iodides, pooled over methods from PBE and r²SCAN to hybrids and G₀W₀, it took 0.2 eV off the gap in the median, and up to 0.5."]}, "run_times": {"this_calculation": ["VASP, PBEsol single point, 5 runs: from 4 s (2 atoms, 5×5×5 k-mesh, light settings) to 12 s (4 atoms, 64 k-points, spin-polarised, light settings) on 16 vCPUs, summing to 38 s.", "The learned potential PET-OMat, finite-difference Hessian to precondition DFT's relaxation (2 atoms): 10 s on 4 vCPUs (AMD EPYC).", "VASP, PBEsol relaxation (2 atoms, 5×5×5 k-mesh, 3 steps): 9 s on 16 vCPUs (AMD EPYC).", "VASP, PBEsol single point with band energies (2 atoms, 6×6×6 k-mesh, bands at 53 k-points): 11 s on 16 vCPUs (AMD EPYC).", "Together these used 16 vCPU-minutes."]}}